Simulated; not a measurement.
{"material": "amorphous La₀.₇Sr₀.₃O₁.₃₅ on GaN", "family": "amorphous insulators on GaN and silicon carbide", "design": {"channel": "GaN", "host": "La", "guest": "Sr", "share": 0.3, "nitrogen": 0}, "what": "one cell of amorphous La₀.₇Sr₀.₃O₁.₃₅", "formula": "La28Sr12O54", "method": "Quenched from the melt with the learned potential PET-MAD, which also gave the vibrations, and relaxed with its cell in r²SCAN (our DFT code). The gap with vibrations is from one snapshot, so its difference from the gap at rest is noisy. A gap is at Γ. It passes over one filled level for every 20 anions, and up to as many empty ones that are spread over fewer than ten atoms. The optical permittivity is from r²SCAN in VASP.", "check_against_measurements": {"summary": "Barriers for holes were compared with 18 photoemission values from three groups, mostly of simple oxides on GaN. A change of insulator within one group's values was 0.63 eV off, against 1.03 eV for predicting no change, but among the metal oxides alone it was hardly better than predicting no change. Barriers for electrons failed the same check (1.6 eV off, no better than no change), and oxynitrides, the interface's own dipole and the other properties are unchecked.", "properties": {"barrier for holes": {"bar": "missed, with an error in a change of 0.63 eV, where 0.5 was allowed and predicting no change gives 1.03", "least_change_taken_as_resolved": "0.65 eV"}}, "failed": {"barrier for electrons": "an error in a change of 1.63 eV, against a bar of 0.50 and 1.60 for predicting no change"}}, "known_limit": "Against 12 measured cases on GaN and SiC, ten of this method's conduction edges were within about 0.8 eV, as often high as low. MgO's was about 3 eV too low, and that of an oxide of Al and Ti 1.5 eV too high. So a change in the barrier for electrons between insulators was no better than predicting none.", "caveats": ["By our own rule, a cell is partly crystallised if its cations' strongest Bragg peak is over half a perfect crystal's. Glassy ones have 0.15 to 0.4 of it, and some lie between.", "The hybrid's gaps of these glasses can miss those of real films by about 2 eV either way. Silica's is 9.9 eV against a measured 8.9 (Afanas'ev and Stesmans, 2000), and MgO's barriers on GaN are 2.3 eV for holes and 0.1 for electrons, against a measured 1.2 and 2.8 (Supardan and colleagues, 2019)."], "quench_ps": 13.8, "partly_crystallised": false, "density_g_cm3": 5.337, "optical_permittivity_zz": 3.842, "gap_ev": {"r2scan": 3.399, "hse06": 4.35, "dielectric_dependent_pbe0": 5.169, "dielectric_dependent_pbe0_with_vibrations": 4.595}, "cations": {"La": {"anions_around": 5.714, "median_bond_angstrom": 2.43}, "Sr": {"anions_around": 5.333, "median_bond_angstrom": 2.533}}, "largest_force_left_ev_angstrom": 0.194, "structure_from_learned_potential": {"lattice_angstrom": [[12.247, 0.0, 0.0], [0.0, 12.247, 0.0], [0.0, 0.0, 12.247]], "sites_fractional": [["La", 0.9886, 0.4611, 0.8775], ["La", 0.8466, 0.4047, 0.1709], ["O", 0.3424, 0.6092, 0.7377], ["La", 0.4637, 0.4299, 0.1798], ["O", 0.1683, 0.8527, 0.8609], ["O", 0.8171, 0.5161, 0.3336], ["O", 0.9297, 0.7365, 0.549], ["La", 0.2069, 0.178, 0.9112], ["O", 0.2757, 0.4706, 0.2387], ["Sr", 0.5174, 0.7183, 0.8076], ["O", 0.501, 0.0152, 0.3678], ["O", 0.823, 0.8763, 0.8524], ["La", 0.6955, 0.1018, 0.2288], ["Sr", 0.9594, 0.952, 0.2237], ["O", 0.7192, 0.2082, 0.3954], ["O", 0.9419, 0.3014, 0.296], ["O", 0.2034, 0.7932, 0.6417], ["O", 0.0823, 0.3089, 0.8396], ["O", 0.8153, 0.9832, 0.3604], ["Sr", 0.0601, 0.8912, 0.5421], ["La", 0.0159, 0.2041, 0.6885], ["O", 0.4558, 0.8052, 0.6449], ["La", 0.7772, 0.8275, 0.0452], ["O", 0.9958, 0.4728, 0.0725], ["La", 0.5393, 0.9334, 0.5364], ["O", 0.807, 0.0123, 0.0961], ["Sr", 0.2926, 0.3811, 0.42], ["O", 0.8484, 0.1393, 0.736], ["O", 0.7365, 0.9065, 0.5843], ["Sr", 0.1794, 0.4021, 0.0894], ["La", 0.8585, 0.7096, 0.7432], ["La", 0.3462, 0.6319, 0.0234], ["La", 0.6929, 0.9942, 0.7685], ["La", 0.7984, 0.0777, 0.5225], ["O", 0.4882, 0.5537, 0.9374], ["O", 0.1685, 0.0855, 0.7452], ["O", 0.7911, 0.6316, 0.0546], ["La", 0.4847, 0.9487, 0.0109], ["O", 0.1068, 0.9656, 0.3619], ["O", 0.3458, 0.2587, 0.8102], ["La", 0.1585, 0.6714, 0.8007], ["La", 0.2552, 0.649, 0.294], ["La", 0.4075, 0.4292, 0.7694], ["O", 0.5329, 0.9238, 0.8306], ["O", 0.3605, 0.0065, 0.5813], ["O", 0.7036, 0.6375, 0.8007], ["La", 0.2892, 0.9857, 0.393], ["O", 0.6438, 0.4615, 0.1357], ["O", 0.3566, 0.2976, 0.0792], ["O", 0.3434, 0.7944, 0.3976], ["O", 0.0313, 0.0996, 0.9673], ["O", 0.7708, 0.2395, 0.1243], ["La", 0.6752, 0.5098, 0.947], ["La", 0.7111, 0.2859, 0.7473], ["Sr", 0.2157, 0.8898, 0.0593], ["O", 0.407, 0.3534, 0.5853], ["O", 0.8203, 0.3682, 0.8906], ["O", 0.604, 0.8265, 0.1118], ["O", 0.9971, 0.3355, 0.5441], ["O", 0.3744, 0.794, 0.9522], ["La", 0.3172, 0.9264, 0.7598], ["Sr", 0.6903, 0.6306, 0.2291], ["La", 0.3371, 0.6885, 0.5655], ["La", 0.0066, 0.9354, 0.8848], ["Sr", 0.0589, 0.177, 0.3935], ["O", 0.3453, 0.9528, 0.1972], ["O", 0.2105, 0.567, 0.4646], ["O", 0.8613, 0.7754, 0.2263], ["O", 0.6905, 0.3556, 0.5729], ["O", 0.5432, 0.1037, 0.1128], ["O", 0.4346, 0.6401, 0.2074], ["O", 0.9868, 0.077, 0.5485], ["O", 0.619, 0.7752, 0.3917], ["La", 0.841, 0.1649, 0.9757], ["La", 0.4893, 0.83, 0.2674], ["La", 0.8005, 0.7994, 0.4184], ["Sr", 0.3044, 0.1832, 0.6266], ["O", 0.2541, 0.1823, 0.414], ["O", 0.0096, 0.8654, 0.0553], ["O", 0.0089, 0.5703, 0.7177], ["O", 0.4671, 0.319, 0.3264], ["O", 0.3299, 0.0353, 0.9383], ["O", 0.1976, 0.5373, 0.939], ["La", 0.5545, 0.2572, 0.4899], ["La", 0.8328, 0.3645, 0.4419], ["O", 0.6722, 0.142, 0.8828], ["La", 0.9919, 0.6733, 0.0878], ["Sr", 0.3945, 0.1546, 0.2229], ["Sr", 0.4958, 0.2168, 0.947], ["Sr", 0.0275, 0.5513, 0.5304], ["O", 0.1814, 0.7044, 0.1336], ["O", 0.572, 0.3668, 0.8363], ["O", 0.9811, 0.6914, 0.8973], ["O", 0.6191, 0.1133, 0.6148]]}, "structure_after_r2scan": {"lattice_angstrom": [[11.889, -0.45, -0.294], [-0.45, 12.63, -0.241], [-0.294, -0.241, 12.056]], "sites_fractional": [["La", 0.9702, 0.4318, 0.8452], ["La", 0.8663, 0.3843, 0.2357], ["O", 0.3372, 0.6128, 0.7384], ["La", 0.4586, 0.4426, 0.16], ["O", 0.1502, 0.8149, 0.8489], ["O", 0.8633, 0.5265, 0.3765], ["O", 0.9189, 0.7838, 0.57], ["La", 0.2321, 0.163, 0.9291], ["O", 0.269, 0.4651, 0.2179], ["Sr", 0.5192, 0.7292, 0.8098], ["O", 0.4822, 0.0661, 0.3914], ["O", 0.8319, 0.8478, 0.8258], ["La", 0.7183, 0.0901, 0.2159], ["Sr", 0.9657, 0.9249, 0.2131], ["O", 0.7218, 0.2171, 0.3758], ["O", 0.989, 0.3338, 0.3871], ["O", 0.1883, 0.7696, 0.6147], ["O", 0.0407, 0.2696, 0.9215], ["O", 0.8414, 0.0177, 0.3561], ["Sr", 0.0746, 0.9304, 0.5682], ["La", 0.0385, 0.187, 0.7259], ["O", 0.4583, 0.8406, 0.6648], ["La", 0.7604, 0.8361, 0.0188], ["O", 0.9771, 0.4641, 0.1051], ["La", 0.5209, 0.9874, 0.5507], ["O", 0.8379, 0.0103, 0.0538], ["Sr", 0.2673, 0.3823, 0.3986], ["O", 0.902, 0.0762, 0.807], ["O", 0.723, 0.9629, 0.5703], ["Sr", 0.1531, 0.3935, 0.0628], ["La", 0.8384, 0.6858, 0.7287], ["La", 0.3254, 0.6309, 0.9836], ["La", 0.7211, 0.9911, 0.7759], ["La", 0.804, 0.1265, 0.5121], ["O", 0.4683, 0.5253, 0.9685], ["O", 0.1444, 0.0314, 0.7595], ["O", 0.7695, 0.6559, 0.0627], ["La", 0.4906, 0.9602, 0.0229], ["O", 0.0998, 0.9483, 0.3687], ["O", 0.2379, 0.2701, 0.7601], ["La", 0.1345, 0.6499, 0.7595], ["La", 0.2536, 0.6367, 0.271], ["La", 0.3724, 0.4188, 0.755], ["O", 0.615, 0.8902, 0.8987], ["O", 0.3171, 0.9982, 0.5725], ["O", 0.6781, 0.6228, 0.8004], ["La", 0.2863, 0.9736, 0.3677], ["O", 0.6573, 0.4532, 0.1494], ["O", 0.3469, 0.2794, 0.0551], ["O", 0.3537, 0.7926, 0.3869], ["O", 0.131, 0.0394, 0.022], ["O", 0.8686, 0.2131, 0.1688], ["La", 0.6703, 0.511, 0.9571], ["La", 0.6929, 0.2972, 0.7382], ["Sr", 0.2092, 0.8669, 0.0528], ["O", 0.389, 0.3472, 0.5731], ["O", 0.7974, 0.3773, 0.9036], ["O", 0.6337, 0.9017, 0.1541], ["O", 0.9003, 0.3105, 0.6913], ["O", 0.379, 0.8048, 0.9423], ["La", 0.2989, 0.9163, 0.7602], ["Sr", 0.734, 0.6214, 0.26], ["La", 0.3436, 0.6998, 0.5568], ["La", 0.0087, 0.938, 0.8887], ["Sr", 0.0388, 0.1554, 0.3549], ["O", 0.3625, 0.9389, 0.183], ["O", 0.2178, 0.5791, 0.4463], ["O", 0.8945, 0.7601, 0.2883], ["O", 0.6984, 0.3812, 0.5663], ["O", 0.5554, 0.1268, 0.1165], ["O", 0.4263, 0.6439, 0.1826], ["O", 0.0104, 0.119, 0.5477], ["O", 0.6358, 0.7495, 0.3771], ["La", 0.8644, 0.1834, 0.9774], ["La", 0.5021, 0.808, 0.2611], ["La", 0.8, 0.8442, 0.4328], ["Sr", 0.2769, 0.1792, 0.583], ["O", 0.2419, 0.1737, 0.3742], ["O", 0.9838, 0.8282, 0.0442], ["O", 0.9803, 0.5573, 0.6419], ["O", 0.4521, 0.3397, 0.3151], ["O", 0.383, 0.0585, 0.8919], ["O", 0.173, 0.511, 0.8985], ["La", 0.5587, 0.2817, 0.463], ["La", 0.8868, 0.4161, 0.5243], ["O", 0.6873, 0.1501, 0.8699], ["La", 0.9734, 0.6479, 0.0654], ["Sr", 0.3919, 0.167, 0.2234], ["Sr", 0.5211, 0.2206, 0.952], ["Sr", 0.0193, 0.6567, 0.4631], ["O", 0.1754, 0.6826, 0.1037], ["O", 0.5401, 0.3608, 0.8215], ["O", 0.952, 0.6167, 0.8699], ["O", 0.6189, 0.1524, 0.6087]]}, "run_times": ["r²SCAN and HSE06 on the channel's crystal in our DFT code (4 atoms): 11 s on 16 vCPUs (Intel Xeon).", "melt, quench and vibrations of the glass with PET-MAD, 6 runs (94 atoms): 1,243 to 1,308 s each on 4 vCPUs (AMD EPYC).", "r²SCAN relaxation of the glass in our DFT code, 6 runs (94 atoms): 327 to 1,416 s each on 16 vCPUs (Intel Xeon).", "levels of the glass in our DFT code, once with HSE06 and twice with dielectric-dependent PBE0, 6 runs (94 atoms): 475 to 871 s each on 16 vCPUs (Intel Xeon).", "melt and quench of the insulator on the channel with PET-MAD, 10 runs (271 atoms): 1,088 to 3,367 s each on 16 vCPUs (AMD EPYC).", "r²SCAN relaxation of the stack in our DFT code, 10 runs (361 atoms): 724 to 1,873 s each on 16 vCPUs (Intel Xeon)."]}